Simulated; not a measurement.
{"formula": "ZrTiO4", "space_group": "P2/c", "property": "point defect", "of": {"defect": "Fe on Zr's site"}, "method": {"name": "r²SCAN supercell at one k-point, searched from several starting structures in PBEsol, relaxed in VASP, given its energies by single points in our DFT code, corrected for its size, and set against HSE06's band edges", "program": "VASP 6.6.1 for the supercells' structures, with our DFT code for their energies, our DFT code for the band edges and the permittivity, and pydefect 0.10.1 for the correction", "known_error": "Twenty-nine levels of Ti to Cu, nearly all in tetrahedral semiconductors, were 0.2 eV from measured ones on average, but both in gaps of over 3.5 eV were 0.8 too high; formation energies were 0.5 eV off for Schottky and Frenkel pairs, nearly all in halides, and a like calculation of neutral oxygen vacancies was 0.8 eV off. All those tests but the oxygen vacancies' had VASP's energies for the supercells, and not our DFT code's. The cells weren't relaxed again in our DFT code, which would usually change the energies only slightly. A capture's relaxation and emission peak are more sensitive to that."}, "notes": ["Charges from +4 to −4 were calculated, in a supercell of 96 atoms whose images lie 10.4 Å apart. There, at one mean-value k-point, away from Γ, VASP relaxed 51 defect structures with PBEsol, and then, with r²SCAN, the best at each charge that the defect held. A relaxation stops, often at its first step in the second functional, once it is predicted to gain under 4 meV more in the first or 8 meV in the second, and that gain is counted. One that runs out of steps may have up to 50 meV left. The size correction (after Kumagai and Oba) uses a static permittivity of 20 to 43 by axis.", "Where Fe has a partly filled d or f shell, its levels are less sure, since r²SCAN misplaces such a shell.", "Its structure at a charge of +4 isn't described here, and may differ by bonds that are broken or made. No charge more positive than +4 was calculated, though it may reach one, so a level may be missing, and the formation energy too high. Only the nearest neighbours are listed, so longer bonds may be left out. In such a compound of Ti, HSE06's gap may be too wide as well as too narrow, and the levels' depths err with it. The edges' error also passes into the formation energies of charged states, and of those with a shallow or localised carrier.", "The remaining notes are on the crystal's structure and ground state.", "In a wide-gap oxide of Ti, V, Nb, Ta, Mo or W, the gap in r²SCAN is typically 0 to 15% below the measured edge of absorption, by our tests."], "caution": "Some of these results are doubtful; see the notes after them.", "values": {"host_band_gap_eV": 4.74, "stable_charges": [4, 3, 1, 0, -1, -2], "further_charges_may_be_stable": true, "transition_levels": [{"charges": "+4/+3", "above_valence_band_eV": 0.77, "below_conduction_band_eV": 3.98}, {"charges": "+3/+1", "above_valence_band_eV": 1.15, "below_conduction_band_eV": 3.59}, {"charges": "+1/0", "above_valence_band_eV": 1.28, "below_conduction_band_eV": 3.46}, {"charges": "0/-1", "above_valence_band_eV": 1.55, "below_conduction_band_eV": 3.2}, {"charges": "-1/-2", "above_valence_band_eV": 3.38, "below_conduction_band_eV": 1.36}], "formation_energy_with_fermi_level_at_valence_band_top_eV": {"+4": -2.29, "+3": -1.52, "+2": 0.03, "+1": 0.78, "0": 2.06, "-1": 3.6, "-2": 6.98}, "formation_energy_with_fermi_level_in_mid_gap_eV": 1.23, "growth_for_these_energies": {"favours_the_defect": "most", "chemical_potentials_from_elements_at_0_K_eV": {"Fe": -2.57, "Zr": -9.03}, "in_equilibrium_with": ["O₂ gas at 1000 K and 1 bar", "solid ZrO₂ from the Materials Project", "solid Fe₂O₃ from the Materials Project"]}, "unpaired_electrons": {"+4": 4, "+3": 3, "+1": 3, "0": 4, "-1": 5, "-2": 4}, "capture_of_a_carrier": {"charge_before": 3, "captures": "electron", "zero_phonon_line_eV": 3.19, "relaxation_energy_eV": 0.68, "mean_phonon_energy_meV": 67, "huang_rhys_factor": null, "classical_barrier_to_nonradiative_capture_eV": 2.31, "emission_peak_if_radiative_eV": 2.51, "emission_width_at_300_K_eV": 0.54}}, "structure": {"cell": {"a": 4.901, "b": 5.186, "c": 5.047, "beta": 97.34}, "sites": [["Zr", "2e", 0, 0.237, 0.25], ["Ti", "2f", 0.5, 0.6948, 0.25], ["O", "4g", 0.239, 0.0776, 0.5915], ["O", "4g", 0.2558, 0.4355, 0.9941]], "relaxed_in": "r²SCAN", "starting_structure": "a calculated one from the Alexandria database"}, "ground_state": {"method": "r²SCAN", "program": "our DFT code", "energy_above_hull_meV_per_atom": 5, "magnetic_order": "none"}, "notes_on_the_results": {"notes": ["Those differ slightly, which adds to the error of any difference between the runs, and can by itself fail a check.", "Aligned by the mean electrostatic potential, HSE06's valence-band top lies 0.70 eV below r²SCAN's, and its conduction-band bottom 0.58 eV above r²SCAN's, whose gap is 3.46 eV with the supercell's settings. Unless it is said below, a deep level stays put while those edges move, so its depth changes by that edge's shift.", "The formation energies and levels are from single points in our DFT code with r²SCAN, at the same k-point, on the structures that VASP relaxed: the perfect cell's and the defect's at charges of +4, +3, +2, +1, 0, −1, −2, −3 and −4. The elements' energies are our DFT code's too, as the chemical potentials are. The structures, the spins, the orbitals that decide which states count and the relaxation that follows a capture are VASP's. So are r²SCAN's own gap and band edges above, and the energy by which the perfect crystal traps a carrier, which therefore compares only roughly with the energies here.", "The level (+3/+1) takes more than one electron at once (negative U), and there the charge +2 lies 0.40 eV higher.", "At a charge of −2, with four unpaired electrons and 93% of the atoms' spin on one Fe, it has 6 O at 2.03 to 2.29 Å, where Zr had 8 O at 2.12 to 2.36 Å (of which 2 O are now 2.85 Å away). At a charge of −1, with five unpaired electrons and 85% of the atoms' spin on one Fe, it has 6 O at 1.97 to 2.25 Å, where Zr had 8 O at 2.12 to 2.36 Å (of which 2 O are now 2.89 Å away), and lies 0.3 Å off the site. At a charge of 0, with four unpaired electrons and 86% of the atoms' spin on one Fe, it has 5 O at 1.81 to 2.11 Å, where Zr had 8 O at 2.12 to 2.36 Å (of which 3 O are now 2.61 to 3.18 Å away), and lies 0.5 Å off the site. At a charge of +1, with three unpaired electrons and 83% of the atoms' spin on one Fe, it has 5 O at 1.76 to 1.89 Å, where Zr had 8 O at 2.12 to 2.36 Å (of which 3 O are now 2.66 to 3.22 Å away), and lies 0.6 Å off the site. At a charge of +3, with three unpaired electrons and 83% of the atoms' spin on one Fe, it has 6 O at 1.79 to 1.93 Å, where Zr had 8 O at 2.12 to 2.36 Å (of which 2 O are now 2.71 to 3.24 Å away), and lies 0.6 Å off the site, and one O atom has moved 1.3 Å towards the defect's site, and two O have formed a bond of 1.46 Å.", "These energies put the crystal 5 meV per atom above its competing phases of other formulas, which is within the functional's error, so it is taken as level with them, which narrows the chemical potentials' range or fixes them.", "At a charge of +3 the defect can capture an electron from the conduction-band bottom, which frees 3.19 eV. The atoms then move, and give 0.68 eV to phonons, so the emission peaks at 2.51 eV. Of that relaxation, 0.24 eV is the correction for the cell's size, mostly for the ions' polarisation beyond it. The motion and its forces are only those within the cell. By the forces that set off that motion, the phonons' mean energy is 67 meV, and so the Huang–Rhys factor is 10. That makes the band 0.50 eV wide at half its height in the cold, and 0.54 eV at 300 K. The two states' parabolas cross 2.3 eV up, which is the classical barrier to capture without light. Any error in HSE06's gap passes into these energies. This capture is at the level (+3/+2), 1.55 eV above the valence-band top and 3.19 eV below the conduction-band bottom. That isn't among the levels above, since the state at a charge of +2 misses being stable by 0.40 eV where it comes nearest. In that state, with two unpaired electrons and 65% of the atoms' spin on one Fe, it has 5 O at 1.75 to 1.91 Å, where Zr had 8 O at 2.12 to 2.36 Å (of which 3 O are now 2.69 to 3.29 Å away), and lies 0.6 Å off the site. Stiff modes rule the phonons' mean energy, and far softer ones may rule the atoms' motion, so that Huang–Rhys factor can't be trusted. This isn't the light of a transition within Fe's own d or f shells, which wasn't calculated. The electron is taken from its band's edge, though by this method it first traps itself in this crystal, by 0.45 eV, which would lower the zero-phonon line by as much. In our tests in GaN, this method's emission peaks were 0.15 to 0.9 eV too low.", "With the Fermi level at the valence-band top, the formation energy is 13.54 eV at a charge of −3 and 19.23 eV at −4. By these runs those charges are never stable, and in a larger cell the defect may not keep them.", "O₂ is taken as no richer than at 1000 K and 1 bar, and all else is at 0 K. With the Fermi level less than 0.57 eV above the valence-band top, or less than 1.25 eV below the conduction-band bottom, its energy is below zero, so it would form until it had pushed the Fermi level back."]}, "run_times": {"this_property": ["Our DFT code, r²SCAN single point (12 atoms, 90 k-points): 8 s on 4 vCPUs (AMD EPYC).", "Our DFT code, HSE06 single point with band energies (12 atoms, 40 k-points, bands at 6 k-points): 50 s on 16 vCPUs (AMD EPYC).", "Our DFT code, r²SCAN single point with band energies (12 atoms, 160 k-points, bands at 4 k-points): 12 s on 4 vCPUs (AMD EPYC).", "Our DFT code, r²SCAN DFPT Γ-point phonons, permittivity and Born charges with their ground state (12 atoms, 90 k-points, further k-points of its own for the field's response): 20 s on 16 vCPUs (AMD EPYC).", "pydefect, finite-size charge corrections, 60 runs: 1 to 5 s each on 4 vCPUs, summing to 2.7 min.", "Our DFT code, r²SCAN single point, 10 runs (96 atoms, 1 k-point): from 76 s (charged cell) to 5.8 min (spin-polarised, charged cell) on 4 vCPUs (Intel Xeon), summing to 32 min.", "Its runs, timed or not, include those on the perfect crystal, and any on an element, but not those behind its hull of competing phases."]}}